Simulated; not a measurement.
{"kind": "the pinning of a ferroelectric domain wall by a point defect", "material": "HfO₂", "phase": "the polar orthorhombic phase (Pca2₁), with its long axis a, its polar and spacer layers of oxygen stacked along b, and its polar axis c. Its non-polar parent is taken as the cubic fluorite", "condition": "a bulk crystal strained across its polar axis, by −2% in both directions, with c relaxed, as in a film", "wall": "180° wall on (010), with the tetragonal pattern reversed and the polar layers in register, which is locally Pbca", "domains": "B is A under the operation (a,b,−c) about a cation's site of the cubic fluorite. The tetragonal pattern is the oxygen columns' alternating shift along a.", "route": "As the wall moves, the threefold oxygens pass through the cations' plane, into the next tetrahedron along c. A layer that is half switched shears towards the monoclinic phase, and isn't counted as a form of this wall.", "defect": "Y in place of Hf, with a charge of −1", "site": "at (0, 0, 0) of the non-polar parent's cell", "method": "Plane-wave PAW DFT at 0 K, with no applied field and no zero-point energy, in our DFT code, whose builds are named with the runs below. The main method is r²SCAN+rVV10, on whose forces the structures were relaxed. The periodic cell has 168 sites and two walls, and is 34 Å long. Its vectors are held at the clean cell's, midway through a step. The defect repeats every 7.2 Å along the wall, one to 52 Å², and every energy is for that area. A uniform background balances its charge, with no correction. Its images make a charged sheet, whose field can attract a wall that is more polarisable than a domain. One wall was put at 4 places, 4.9 Å apart. At each, the defect began on its own site, wherever the switching had carried that, and its diffusion wasn't searched. Deep in a domain the defect lies 11.1 Å or more from either wall. Each time DFT relaxed it, the learned potential PET-MAD then relaxed 11 shaken copies, and DFT tried the lowest other forms that it found, and those from the wall's other places, if any. PET-MAD also relaxed up to 10 starts each time with one nearby oxygen moved by about 1 Å. DFT tried up to three low forms from those, and any like forms from the other places, short of a hop, which lowered none of the structures. A wall's stated distance leaves out any slide or lean of under a fifth of a step. At its lowest place, the host's moves and any empty site count from a clean cell whose wall lies only about there, which can shift them by 0.1 Å or more. A climbing elastic band joins each place to the next. It began on the clean wall's path, and on another too where PET-MAD found a lower one from other orders of the moving rows. The values in r²SCAN, PBEsol, LDA and HSE06 are single points on the main method's structures, stretched to each one's own lattice, which tend to agree better than separate relaxations would. Our DFT code's energies are on a shifted 2×2×1 k-mesh, at a cutoff of 540 eV (510 in HSE06). Its search for lower electronic states was on for each of those points, which were closed shells, without spin.", "numerical_checks": "For 55 cases in AlN, GaN and ZnO, a cell of 1.5 or 2 times the area, with longer columns, changed 54 bindings by 0.012 eV on average (7% of their mean size, and 0.15 eV at most, though some under 0.04 eV rose by half or more), and one by 0.22 eV, or 46% (GaN's N vacancy with a charge of +3, which took another form in the wider cell). But the barrier through the defect, less the clean wall's, fell in 46 of the 47 that have one, on average by about 100% of its mean size, and in nine enough to change its sign. For three defects in PbTiO₃, at 2.25 times the area, those two changes were 27% and 87%. For six at HfO₂'s Pbca wall, at twice the area, they were 7% and 104%, and for a charged vacancy the second changed sign. At another of HfO₂'s (010) walls three bindings fell by 8 to 38%, most for a charged vacancy that had held the wall partway through a step. So barriers, and such bindings, hold only for the cell that is named. Other walls of fluorites, and the niobates, hadn't been compared so. In 16 cases VASP's bindings on the same structures differed by 4% on average. Three times as many shaken copies changed none of 15 defects in AlN, HfO₂ and PbTiO₃ by over 1 meV, but shakes can miss a lower form altogether. Only fluorites can have had such starts, and the method says if they did. ", "series": ["The 180° wall on (010), with the tetragonal pattern reversed and the polar layers in register, which is locally Pbca, moving so that the threefold oxygens pass through the cations' plane, into the next tetrahedron along c, in HfO₂, a bulk crystal strained across its polar axis, by −2% in both directions, with c relaxed, as in a film, with a defect at (0, 0, 0) of the non-polar parent's cell, in a supercell of 168 sites, changing the defect", "The 180° wall on (010), with the tetragonal pattern reversed and the polar layers in register, which is locally Pbca, moving so that the threefold oxygens pass through the cations' plane, into the next tetrahedron along c, in HfO₂, with Y in place of Hf, with a charge of −1, at (0, 0, 0) of the non-polar parent's cell, changing the biaxial strain"], "lab_check": "No measured wall energy, barrier or binding energy was found for HfO₂ or ZrO₂, so these values are unchecked. Of the first twelve 180° walls calculated in Hf₀.₅Zr₀.₅O₂, the main method's lowest is the one that is locally Pbca, which is the one that has been imaged (PMC8814215). That is a weak test, since earlier calculations agree. A preprint's line scans find more La at two of HfO₂'s walls than in the domains (arXiv:2603.15041), and our mark, set beforehand, was that La paired with a vacancy binds by over 0.05 eV at more than half of the walls. It does so at four of the six that were calculated, one of them by only 0.07 eV, and the other two give no binding, since the vacancy hops. That too is weak, as it tests only a sign, and our rule for telling a hop was settled after those runs.", "frame": "The wall lies in the xy plane, with the domain A above it and B below, and a step moves it upwards, so that B grows. From the non-polar parent, A's cations are shifted against its anions towards +x, and B's towards −x, and at a 90° wall both towards +z as well. A row is a line of atoms along x.", "meanings": "The binding energy is how far the lowest of the wall's places lies below the defect deep in the domain that it prefers. It's about zero or negative for a defect that repels the wall. The highest climb is the largest rise from any place to a later one as the wall passes, where steps beyond those calculated are taken to have the clean barrier.", "binding_energy_eV": {"r²SCAN+rVV10": 0.034, "r²SCAN": 0.035, "PBEsol": 0.033, "LDA": 0.033, "HSE06": 0.036}, "energy_deep_in_B_less_that_deep_in_A_eV": {"r²SCAN+rVV10": 0.0, "r²SCAN": 0.001, "PBEsol": 0.0, "LDA": 0.0, "HSE06": 0.001}, "clean_wall's_barrier_eV": {"r²SCAN+rVV10": 0.739, "r²SCAN": 0.758, "PBEsol": 0.724, "LDA": 0.775, "HSE06": 0.831}, "barrier_of_the_step_through_the_defect_upwards_and_downwards_eV": {"r²SCAN+rVV10": [0.882, 0.816], "r²SCAN": [0.926, 0.866], "PBEsol": [0.862, 0.801], "LDA": [0.884, 0.819], "HSE06": [0.997, 0.945]}, "highest_climb_to_pass_the_defect_upwards_and_downwards_eV": {"r²SCAN+rVV10": [0.882, 0.848], "r²SCAN": [0.926, 0.89], "PBEsol": [0.862, 0.829], "LDA": [0.912, 0.879], "HSE06": [0.997, 0.96]}, "agreement": "The methods agree on the sign of the defect's binding energy to the wall, and span 8% of the largest value. The methods agree on the sign of the barrier of the step through the defect, as the mean of its two directions, less the clean wall's, and span 45% of the largest value. The methods agree on the sign of the highest climb to pass the defect, in the harder direction, less the clean wall's barrier, and span 17% of the largest value.", "as_the_wall_passes": {"states": ["defect deep in A", "wall 8.6 Å below the defect", "top of band 1", "wall 3.7 Å below the defect", "top of band 2", "wall 1.2 Å above the defect", "top of band 3", "wall 6.1 Å above the defect", "defect deep in B"], "energies_eV": {"r²SCAN+rVV10": [0.0, -0.003, 0.696, -0.034, 0.848, 0.032, 0.843, 0.002, 0.0], "r²SCAN": [0.0, -0.003, 0.717, -0.035, 0.891, 0.025, 0.86, 0.002, 0.001], "PBEsol": [0.0, -0.002, 0.687, -0.033, 0.83, 0.029, 0.826, 0.002, 0.0], "LDA": [0.0, -0.002, 0.734, -0.033, 0.851, 0.033, 0.879, 0.002, 0.0], "HSE06": [0.0, -0.003, 0.793, -0.036, 0.961, 0.016, 0.929, 0.001, 0.001]}}, "in_r²SCAN+rVV10": {"clean_wall_energy_mJ_per_m2": -79, "single_domain": {"lattice_Å": {"a": 5.127, "b": 4.917, "c": 5.111}, "tensile_stress_GPa": {"a": -11.0, "b": -10.3, "c": 0.0}, "change_of_polarisation_as_the_wall_passes_by_Berry_phases_µC_per_cm2": 133.8}, "deep_in_A": {"Y in place of Hf": {"distances_to_the_nearest_counter_ions_Å": [2.13, 2.19, 2.22, 2.27, 2.29, 2.3, 2.3, 3.17], "Bader_charge": 2.24}, "furthest_move_of_a_host_atom": "O, by 0.17 Å"}, "deep_in_B": {"Y in place of Hf": {"distances_to_the_nearest_counter_ions_Å": [2.13, 2.19, 2.22, 2.27, 2.29, 2.3, 2.3, 3.17], "Bader_charge": 2.24}, "furthest_move_of_a_host_atom": "O, by 0.17 Å"}, "at_the_lowest_of_the_wall's_places": {"Y in place of Hf": {"distances_to_the_nearest_counter_ions_Å": [2.14, 2.19, 2.22, 2.27, 2.3, 2.3, 2.31, 3.22], "Bader_charge": 2.24}, "furthest_move_of_a_host_atom": "O, by 0.18 Å"}}, "from_the_last_filled_level_to_the_first_empty_one_on_the_k-mesh_deep_in_A_deep_in_B_and_at_the_lowest_place_eV": {"about": "The charged sheet bends the bands across this cell, which can narrow these by 1 eV or more, and in a squat cell its images can widen them. So they're neither the crystal's gap nor a lone defect's level.", "r²SCAN+rVV10": [4.63, 4.63, 4.67], "HSE06": [5.72, 5.72, 5.76], "with_the_walls_and_no_defect": {"r²SCAN+rVV10": 5.1, "HSE06": 6.25}}, "structure_in_r²SCAN+rVV10": {"about": "The atoms within 3.9 Å of the defect at the lowest of the wall's places, in Å from it.", "atoms": ["Y 0.000 0.000 0.000", "O 0.737 -0.779 -1.846", "O -1.314 -1.437 1.013", "O 0.739 1.867 -0.936", "O 1.335 -1.520 1.025", "O -1.310 1.222 1.442", "O 1.343 1.161 1.470", "O -2.070 0.508 -0.891", "O -1.838 -2.036 -1.681", "O 3.212 0.497 -0.900", "Hf -2.553 2.254 0.050", "Hf 2.573 2.246 0.046", "O 0.678 -0.789 3.268", "Hf 0.005 -2.542 2.304", "Hf -2.547 -0.314 2.293", "O 0.607 -3.284 -0.867", "Hf 0.018 2.594 2.285", "Hf 2.571 -0.311 2.293", "Hf 0.040 -2.517 -2.630", "Hf -2.541 -0.324 -2.616", "Hf 0.039 2.601 -2.615", "Hf 2.599 -0.337 -2.621", "Hf -2.538 -2.881 0.046", "Hf 2.558 -2.873 0.050", "O -1.197 1.071 -3.498"]}, "run_times": ["r²SCAN+rVV10 relaxation of the unit cell in our DFT code, with starts or steps proposed by the learned potential PET-MAD, and its Berry phases, 2 runs (12 atoms): 73 to 84 s each on 8 vCPUs (AMD EPYC).", "r²SCAN+rVV10 relaxations and elastic bands of a clean wall in our DFT code, with starts or steps proposed by the learned potential PET-MAD and a rough term for long-range fields (84 atoms): 1,574 s on 16 vCPUs (Intel Xeon).", "r²SCAN+rVV10 single points in our DFT code, with a search for lower electronic states, 3 runs (84 to 168 atoms): 430 to 1,818 s each on 16 vCPUs (AMD EPYC, Intel Xeon).", "r²SCAN+rVV10 relaxations and elastic bands of the clean wall in the defect's cell, in our DFT code, with starts or steps proposed by the learned potential PET-MAD (168 atoms): 6,698 s on 16 vCPUs (Intel Xeon).", "r²SCAN+rVV10 relaxations of the defect with the wall at one place, in our DFT code, with starts or steps proposed by the learned potential PET-MAD, 6 runs (168 atoms): 190 to 490 s each on 16 vCPUs (AMD EPYC, Intel Xeon).", "r²SCAN+rVV10 relaxations in our DFT code, where the defect's forms at the wall's places differed, from each other's: 6 s on 16 vCPUs (AMD EPYC).", "a search by the learned potential PET-MAD for forms of the defect with one anion moved far, and r²SCAN+rVV10 relaxations in our DFT code of any low ones, 6 runs: 66 to 156 s each on 16 vCPUs (Intel Xeon).", "r²SCAN+rVV10 elastic bands of one step of the wall, in our DFT code, with starts or steps proposed by the learned potential PET-MAD, 3 runs (168 atoms): 1,074 to 3,788 s each on 16 vCPUs (AMD EPYC, Intel Xeon).", "r²SCAN relaxation of the unit cell in our DFT code, with starts or steps proposed by the learned potential PET-MAD, and its Berry phases, 2 runs (12 atoms): 61 to 83 s each on 8 vCPUs (AMD EPYC).", "r²SCAN single points in our DFT code, with a search for lower electronic states, 2 runs (168 atoms): 668 to 1,149 s each on 16 vCPUs (AMD EPYC).", "PBEsol relaxation of the unit cell in our DFT code, with starts or steps proposed by the learned potential PET-MAD, and its Berry phases, 2 runs (12 atoms): 63 to 74 s each on 8 vCPUs (AMD EPYC).", "PBEsol single points in our DFT code, with a search for lower electronic states, 2 runs (168 atoms): 288 to 428 s each on 16 vCPUs (AMD EPYC, Intel Xeon).", "LDA relaxation of the unit cell in our DFT code, with starts or steps proposed by the learned potential PET-MAD, and its Berry phases, 2 runs (12 atoms): 55 to 128 s each on 8 vCPUs (AMD EPYC).", "LDA single points in our DFT code, with a search for lower electronic states, 2 runs (168 atoms): 174 to 710 s each on 16 vCPUs (AMD EPYC, Intel Xeon).", "HSE06 relaxation of the unit cell in our DFT code, with starts or steps proposed by the learned potential PET-MAD, 2 runs (12 atoms): 63 to 91 s each on 8 vCPUs (AMD EPYC, Intel Xeon).", "HSE06 single points in our DFT code, with a search for lower electronic states (168 atoms): 5,855 s on 16 vCPUs (AMD EPYC).", "HSE06 single points in our DFT code, with a search for lower electronic states (168 atoms): 210 s on one H100."]}